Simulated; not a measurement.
{"formula": "CdGeAsP", "space_group": "Cc", "property": "point defect", "of": {"defect": "Li on Cd's site"}, "method": {"name": "r²SCAN supercell at one k-point, searched from several starting structures in PBEsol, corrected for its size, and set against HSE06's band edges", "program": "VASP 6.6.1, with our DFT code for the band edges and the permittivity, and pydefect 0.10.1 for the correction", "known_error": "Twenty-four acceptors' levels were 0.26 eV from measured ones on average, and mostly too deep; formation energies were 0.5 eV off for Schottky and Frenkel pairs, nearly all in halides, and a like calculation of neutral oxygen vacancies was 0.8 eV off."}, "notes": ["Charges from +1 to −1 were calculated, in a supercell of 48 atoms whose images lie 10.8 Å apart. There, at one mean-value k-point, away from Γ, VASP relaxed eight defect structures with PBEsol, and then, with r²SCAN, the best at each charge that the defect held. A relaxation stops, often at its first step in the second functional, once it is predicted to gain under 4 meV more in the first or 8 meV in the second, and that gain is counted. One that runs out of steps may have up to 50 meV left. The size correction (after Kumagai and Oba) uses a static permittivity of 14.8 to 14.9 by axis.", "Only the nearest neighbours are listed, so longer bonds may be left out."], "caution": "Some of these results are doubtful; see the notes after them.", "structure": {"cell": {"a": 8.302, "b": 8.304, "c": 6.871, "beta": 126.49}, "sites": [["Cd", "4a", 0, 0.1343, 0], ["Ge", "4a", 0.0128, 0.3795, 0.5005], ["As", "4a", 0.1481, 0.1378, 0.7493], ["P", "4a", 0.1182, 0.3931, 0.2513]], "relaxed_in": "r²SCAN", "starting_structure": "a calculated one from the Open Quantum Materials Database"}, "values": {"host_band_gap_eV": 1.03, "stable_charges": [0, -1], "transition_levels": [{"charges": "0/-1", "above_valence_band_eV": 0.01, "below_conduction_band_eV": 1.01, "kind": "shallow acceptor"}], "formation_energy_with_fermi_level_at_valence_band_top_eV": {"0": 0.97, "-1": 0.98}, "formation_energy_with_fermi_level_in_mid_gap_eV": 0.47, "growth_for_these_energies": {"favours_the_defect": "most", "chemical_potentials_from_elements_at_0_K_eV": {"Li": -1.29, "Cd": -0.41}, "in_equilibrium_with": ["solid CdGeP₂ from the Materials Project", "solid GeAs₂ from the Materials Project", "solid GeAs from the Materials Project", "solid LiCdAs from the Materials Project"]}}, "ground_state": {"method": "r²SCAN", "program": "our DFT code", "energy_above_hull_meV_per_atom": 3, "magnetic_order": "none"}, "notes_on_the_results": {"notes": ["Aligned by the mean electrostatic potential, HSE06's valence-band top lies 0.21 eV below r²SCAN's, and its conduction-band bottom 0.17 eV above r²SCAN's, whose gap is 0.65 eV with the supercell's settings. Unless it is said below, a deep level stays put while those edges move, so its depth changes by that edge's shift.", "The level (0/−1) is shallow: no deeper state of its hole was found by a search that began in PBEsol, and a hydrogen-like model with a calculated band mass of 0.25 free-electron masses binds it by roughly 0.015 eV.", "At a charge of −1, it has 2 P at 2.46 Å and 2 As at 2.54 Å, where Cd had 2 P at 2.56 Å and 2 As at 2.65 Å.", "These energies put the crystal 3 meV per atom above its competing phases of other formulas, which is within the functional's error, so it is taken as level with them, which narrows the chemical potentials' range or fixes them.", "With the Fermi level at the valence-band top, the formation energy is 2.21 eV at a charge of +1. By these runs that charge is never stable, and in a larger cell the defect may not keep it.", "With the Fermi level less than 0.05 eV below the conduction-band bottom its energy is below zero, so it would form until it had pushed the Fermi level back.", "The remaining notes are on the crystal's structure and ground state.", "At its size, the gap in r²SCAN is typically 20 to 40% too narrow, by our tests, and can be under half the real one."]}, "run_times": {"this_property": ["Our DFT code, r²SCAN single point (8 atoms, 60 k-points): 8 s on 4 vCPUs (AMD EPYC).", "Our DFT code, HSE06 single point with band energies (8 atoms, 75 k-points, bands at 3 k-points): 78 s on 16 vCPUs (AMD EPYC).", "Our DFT code, r²SCAN single point with band energies (8 atoms, 5×5×5 k-mesh, bands at 4 k-points): 14 s on 4 vCPUs (AMD EPYC).", "Our DFT code, r²SCAN DFPT Γ-point phonons, permittivity and Born charges with their ground state (8 atoms, 200 k-points, further k-points of its own for the field's response): 4.7 min on 16 vCPUs (AMD EPYC).", "pydefect, finite-size charge corrections, 7 runs: 2 to 3 s each on 4 vCPUs (AMD EPYC), summing to 15 s.", "Its runs, timed or not, include those on the perfect crystal, and any on an element, but not those behind its hull of competing phases."]}}